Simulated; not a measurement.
{"formula": "Cu2BeSiSe4", "space_group": "I-42m", "property": "phonon spectrum", "method": {"name": "harmonic phonons by finite displacements in r²SCAN", "program": "The DFT code for the forces and phonopy 4.13 for the interpolation, with our own scripts for the force constants and sums", "known_error": "In our tests of r²SCAN on insulators without moments, the highest optical frequency at Γ, without any longitudinal shift, was typically 1.3% from the measured one (91 crystals) and the entropy at 298 K 1.2% (62), with nine in ten within about 6 and 4%, but one soft polar mode was 30% too low."}, "notes": ["The force constants are from frozen waves at 4 distinct wavevectors, on a superlattice that is at least 10 Å across.", "The LO–TO splitting is from Born charges and ε∞ found by perturbation theory with r²SCAN.", "The optical frequencies at Γ are without the shift of the longitudinal modes.", "The sums over the modes are given whether or not the crystal survives to each temperature, and leave out anharmonicity and thermal expansion.", "An instability between the calculated wavevectors could be missed, as could a weak one to a uniform strain.", "The Debye temperature is that of a Debye spectrum with the same mean frequency, and can lie far from the usual one, which rests on the sound waves.", "The dispersion's lines are in the reciprocal axes of the conventional cell, and run from Γ up to the wave that doubles the primitive cell. A point with * is interpolated, which is least sure for the lowest branches, and can make a real mode imaginary. At ζ = 0 the longitudinal modes have their shift for that direction.", "Wavevectors q are in the reciprocal axes of the conventional cell.", "The remaining notes are on the crystal's structure and ground state.", "Another structure of this formula, one from our own calculations in space group I-4, lies 34 meV per atom below the crystal.", "r²SCAN puts Cu's and Ag's filled d levels too high, so such a compound's gap is typically 0.6 to 1.1 eV too narrow, and can close."], "values": {"has_imaginary_modes": false, "highest_frequency_cm-1": 522, "optical_frequencies_at_gamma_cm-1": [85, 86, 86, 103, 103, 148, 179, 188, 191, 191, 191, 198, 198, 213, 239, 352, 359, 359, 423, 423, 506], "highest_longitudinal_frequency_at_gamma_cm-1": 522, "frequencies_at_zone_boundary_cm-1": {"q = (1/2, 1/2, 0)": [53, 60, 68, 72, 78, 89, 97, 100, 157, 164, 170, 186, 193, 197, 202, 216, 222, 230, 369, 372, 400, 423, 442, 482], "q = (0, 0, 1)": [58, 58, 67, 87, 87, 89, 89, 123, 128, 130, 190, 190, 198, 198, 207, 213, 216, 225, 354, 356, 356, 438, 438, 522], "q = (1/2, 0, 1/2)": [66, 69, 71, 74, 97, 97, 118, 129, 139, 162, 174, 175, 189, 201, 207, 210, 219, 220, 361, 373, 392, 428, 433, 454]}, "dispersion_cm-1": {"(ζ, 0, 0)": {"ζ = 0": [0, 0, 0, 85, 86, 86, 103, 103, 148, 179, 188, 191, 191, 191, 198, 199, 213, 239, 352, 359, 395, 423, 436, 506], "ζ = 1/4*": [43, 46, 65, 81, 89, 99, 102, 105, 141, 175, 178, 187, 190, 192, 204, 205, 213, 234, 354, 364, 396, 426, 434, 483], "ζ = 1/2*": [63, 66, 73, 77, 93, 98, 119, 134, 134, 164, 170, 178, 193, 194, 208, 214, 216, 221, 360, 375, 393, 430, 430, 453], "ζ = 3/4*": [59, 64, 67, 89, 92, 95, 99, 129, 132, 143, 183, 187, 197, 199, 205, 212, 214, 223, 354, 367, 374, 431, 433, 494], "ζ = 1": [58, 58, 67, 87, 87, 89, 89, 123, 128, 130, 190, 190, 198, 198, 207, 213, 216, 225, 354, 356, 356, 438, 438, 522]}, "(ζ, ζ, 0)": {"ζ = 0": [0, 0, 0, 85, 86, 86, 103, 103, 148, 179, 188, 191, 191, 191, 198, 199, 213, 239, 352, 359, 395, 423, 436, 506], "ζ = 1/8*": [24, 33, 52, 83, 88, 97, 99, 102, 144, 176, 182, 189, 191, 194, 198, 205, 213, 237, 354, 360, 394, 426, 435, 495], "ζ = 1/4*": [43, 65, 76, 83, 87, 88, 92, 121, 138, 167, 174, 188, 192, 196, 197, 211, 219, 231, 364, 364, 392, 432, 433, 476], "ζ = 3/8*": [55, 63, 74, 76, 88, 91, 96, 97, 153, 163, 170, 186, 193, 197, 199, 214, 225, 227, 367, 373, 394, 428, 439, 474], "ζ = 1/2": [53, 60, 68, 72, 78, 89, 97, 100, 157, 164, 170, 186, 193, 197, 202, 216, 222, 230, 369, 372, 400, 423, 442, 482]}, "(0, 0, ζ)": {"ζ = 0": [0, 0, 0, 85, 86, 86, 103, 103, 148, 182, 188, 191, 191, 191, 198, 198, 213, 239, 355, 359, 359, 423, 423, 522], "ζ = 1/4*": [22, 22, 35, 82, 87, 87, 101, 101, 145, 177, 191, 191, 191, 195, 198, 198, 214, 238, 355, 358, 358, 425, 425, 522], "ζ = 1/2*": [40, 40, 68, 76, 87, 87, 96, 96, 138, 165, 191, 191, 198, 198, 199, 201, 214, 235, 354, 358, 358, 431, 431, 522], "ζ = 3/4*": [53, 53, 70, 87, 87, 91, 91, 99, 131, 148, 190, 190, 198, 198, 205, 208, 215, 229, 354, 357, 357, 436, 436, 522], "ζ = 1": [58, 58, 67, 87, 87, 89, 89, 123, 128, 130, 190, 190, 198, 198, 207, 213, 216, 225, 354, 356, 356, 438, 438, 522]}}, "density_of_states": {"bin_width_cm-1": 40, "percent_of_modes": [1, 13, 18, 7, 20, 17, 0, 0, 2, 10, 8, 3, 1, 0]}, "mean_frequency_cm-1": 210, "mean_frequency_by_element_cm-1": {"Cu": 129, "Be": 414, "Si": 344, "Se": 166}, "debye_temperature_of_the_mean_frequency_K": 402, "widest_gap_cm-1": 113, "branch_groups": [{"branches": 18, "range_cm-1": [0, 239], "kinetic_energy_percent": {"Se": 63, "Cu": 33}}, {"branches": 3, "range_cm-1": [352, 400], "kinetic_energy_percent": {"Si": 67, "Be": 17, "Se": 17}}, {"branches": 2, "range_cm-1": [423, 442], "kinetic_energy_percent": {"Be": 76, "Si": 19}}, {"branches": 1, "range_cm-1": [453, 522], "kinetic_energy_percent": {"Be": 80, "Si": 13}}], "zero_point_energy_meV_per_atom": 39.0, "vibrational_free_energy_meV_per_atom": {"50 K": 38, "100 K": 35, "200 K": 17, "298 K": -10, "600 K": -135, "1000 K": -359}, "vibrational_entropy_J_per_K_mol_atoms": {"50 K": 3.5, "100 K": 10.5, "200 K": 22.4, "298 K": 30.9, "600 K": 47.4, "1000 K": 59.9}, "isochoric_heat_capacity_J_per_K_mol_atoms": {"50 K": 6.7, "100 K": 13.7, "200 K": 20.1, "298 K": 22.4, "600 K": 24.2, "1000 K": 24.7}, "isochoric_specific_heat_at_298_K_J_per_g_K": 0.374, "mean_on_site_force_constant_N_per_m": {"Cu": 76, "Be": 95, "Si": 215, "Se": 156}, "rms_displacement_along_one_axis_at_298_K_Å": {"Cu": 0.119, "Be": 0.105, "Si": 0.085, "Se": 0.089}, "rms_displacement_along_one_axis_at_0_K_Å": {"Cu": 0.051, "Be": 0.072, "Si": 0.048, "Se": 0.041}, "rms_displacement_by_axis_at_298_K_Å": {"Cu": {"c": 0.112, "perpendicular to c": 0.122}, "Be": {"c": 0.105, "perpendicular to c": 0.105}, "Si": {"c": 0.085, "perpendicular to c": 0.085}, "Se": {"c": 0.087, "perpendicular to c": 0.089}}}, "structure": {"cell": {"a": 5.312, "c": 11.176}, "sites": [["Cu", "4d", 0, 0.5, 0.25], ["Be", "2a", 0, 0, 0], ["Si", "2b", 0, 0, 0.5], ["Se", "8i", 0.247, 0.247, 0.1187]], "relaxed_in": "r²SCAN", "starting_structure": "a calculated one, made by putting other elements into a structure from the Materials Project or the Crystallography Open Database and relaxing it with the learned potential PET-OMat"}, "ground_state": {"method": "r²SCAN", "program": "dft", "energy_above_hull_meV_per_atom": 37, "magnetic_order": "none"}, "notes_on_the_results": {"notes": ["The zone's boundary is listed only where a wave doubles the cell. The softest mode there has 58% of its kinetic energy on Cu and 42% on Se, and moves the atoms mostly perpendicular to c. Cu moves furthest."]}, "run_times": {"this_property": ["r²SCAN single point, 11 runs (8 atoms, 128 k-points): 15 to 32 s each on 4 vCPUs (AMD EPYC), summing to 4.2 min.", "r²SCAN single point, 24 runs (16 atoms, 64 k-points): 14 to 28 s each on 16 vCPUs (AMD EPYC), summing to 7.8 min.", "r²SCAN DFPT permittivity and Born charges with their ground state (8 atoms, 147 k-points, 9×9×9 k-mesh for the density and further k-points of its own for the field's response): 42 s on 16 vCPUs (AMD EPYC).", "phonopy, phonon spectrum and thermal properties from given force constants (8 atoms): 2 s on 4 vCPUs (AMD EPYC).", "phonopy, phonon density of states from given force constants (8 atoms): 2 s on 4 vCPUs (AMD EPYC).", "phonopy, phonon dispersion from given force constants (8 atoms): 1 s on 4 vCPUs (AMD EPYC).", "Together these used 2.6 vCPU-hours."]}}